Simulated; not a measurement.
{"formula": "AlN", "space_group": "P6_3mc", "property": "surface energy and band edges", "of": {"face": "(1 0 -1 0)", "termination": "AlN, with Al2N2 at 0.89 Å beneath it as cut"}, "method": {"name": "r²SCAN on a slab, with HSE06 for the band edges that are marked so", "program": "dft", "known_error": "In our tests on ten faces, ionisation energies were on average 0.4 eV off in HSE06 and 0.8 in r²SCAN, and up to 1.1 and 1.7 too low (MgO), and seven faces' affinities 0.3 and 0.4 eV off on average, and up to 0.9 and 1.2; the surface energy is untested."}, "notes": ["The band edges are the crystal's own, and leave out the face's states in the gap.", "The cut breaks 12.9 Al–N (1.89 Å) bonds per nm², for the two new faces together.", "The slab is bare and stoichiometric. A learned potential (PET-OMat) chose its cut and starting positions, from which r²SCAN relaxed it, with its middle held. A reconstruction may have been missed.", "The remaining notes are on the crystal's structure and ground state.", "A crystal with this formula and space group has been made, but this one began from another, predicted structure, and needn't have the same arrangement of atoms.", "The gap in r²SCAN is typically 20 to 30% too narrow, by our tests."], "values": {"surface_energy_J_per_m2": 2.83, "ionisation_energy_eV": 6.22, "electron_affinity_eV": 1.55, "ionisation_energy_hse06_eV": 6.7, "electron_affinity_hse06_eV": 1.39, "gap_at_face_eV": 1.64, "filled_surface_states_above_valence_top_eV": 1.21, "empty_surface_states_below_conduction_bottom_eV": 1.82, "tensile_surface_stress_averaged_over_directions_N_per_m": -0.8, "outer_atoms_move_out_from_slab_middle_A": {"Al": -0.23, "N": -0.04}}, "measured": ["Measured on AlN (phase not stated): electron affinity 1.9 eV (clean surface, approximate)."], "structure": {"cell": {"a": 3.097, "c": 10.034}, "sites": [["Al", "2a", 0, 0, 0], ["Al", "2b", "1/3", "2/3", 0.2489], ["N", "2a", 0, 0, 0.3105], ["N", "2b", "1/3", "2/3", 0.0605]], "relaxed_in": "r²SCAN", "starting_structure": "a calculated one from the Open Quantum Materials Database", "slab": {"atoms": 48, "thickness_A": 16.1, "surface_cell": {"a": 3.1, "b": 10.03, "gamma": 90.0}}}, "ground_state": {"method": "r²SCAN", "program": "dft", "energy_above_hull_meV_per_atom": 13, "magnetic_order": "none"}, "notes_on_the_results": {"notes": ["The remaining notes are on the crystal's structure and ground state.", "The crystal lies 13 meV per atom above another structure of this formula, a measured one (COD 9008860) in space group P6_3mc too but with its atoms arranged differently."]}, "run_times": {"this_property": ["The learned potential PET-OMat, first guess at the structure, which DFT may not use (8 atoms): 13 s on 4 vCPUs (AMD EPYC).", "The learned potential PET-OMat, screening and relaxations of candidate slabs, 4 runs (at most 128 atoms): from 26 s (1 face) to 7.1 min (14 faces) on 16 vCPUs (AMD EPYC), summing to 9.6 min.", "r²SCAN relaxation in a fixed cell, 4 runs (cell with vacuum): from 11 s (32 atoms, 12 k-points, 5 steps) to 27 s (88 atoms, 6 k-points, 4 steps) on 16 vCPUs (AMD EPYC), summing to 72 s.", "r²SCAN single point, 12 runs: from 5 s (8 atoms, 147 k-points) to 2.3 min (8 atoms, 2,808 k-points) on 4 vCPUs, summing to 6.7 min.", "r²SCAN single point, 4 runs (cell with vacuum): from 17 s (24 atoms, 324 k-points) to 1.8 min (48 atoms, 108 k-points) on 16 vCPUs (AMD EPYC), summing to 2.7 min.", "r²SCAN single point with band energies, 2 runs (cell with vacuum): 32 s (48 atoms, 14 k-points, bands at 23 k-points) and 48 s (88 atoms, 8 k-points, bands at 18 k-points) on 16 vCPUs (AMD EPYC).", "r²SCAN single point with band energies, 2 runs (8 atoms, bands at 1 k-point): 4 s (72 k-points) and 5 s (98 k-points) on 4 vCPUs.", "HSE06 single point (8 atoms, 72 k-points): 5 s on 16 vCPUs (AMD EPYC).", "HSE06 single point, 2 runs (cell with vacuum): 2.7 min (32 atoms, 8 k-points) and 5.6 min (56 atoms, 6 k-points) on 16 vCPUs (AMD EPYC).", "Together these used 6.7 vCPU-hours.", "These runs were for 4 cuts of its faces together."]}}